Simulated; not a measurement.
{"formula": "Sr6Ag2Au", "space_group": "P2_1/c", "property": "Bader charges", "method": {"name": "r²SCAN, with Bader's analysis of the density", "program": "our DFT code", "known_error": "In our tests on over 100 crystals, our DFT code's and VASP's mean charges of an element differed by 0.01 e in the median, and by about 0.3 e at most, in perchlorates, where our DFT code's match a calculation with all the electrons."}, "notes": ["A Bader charge is not an oxidation state: in a salt it's usually smaller, and in an alloy it also counts how the atoms share the space.", "Our own script averages the atoms' charges, and gives any maximum of the density on a bond between two like atoms of a non-metal or metalloid to those atoms.", "Electrons between the atoms, as in an electride, count as an atom's unless the density has a maximum there.", "The values leave out spin–orbit coupling."], "values": {"mean_charges_e": {"Sr": 1.03, "Ag": -2.08, "Au": -2.04}, "mean_basin_volumes_Å3": {"Sr": 31.4, "Ag": 60.3, "Au": 50.8}}, "structure": {"cell": {"a": 7.579, "b": 8.442, "c": 13.524, "beta": 123.65}, "sites": [["Sr", "4e", 0.0995, 0.1779, 0.4319], ["Sr", "4e", 0.2676, 0.6763, 0.4314], ["Sr", "4e", 0.4043, 0.043, 0.2504], ["Ag", "4e", 0.1955, 0.117, 0.7481], ["Au", "2a", 0, 0, 0]], "relaxed_in": "r²SCAN", "starting_structure": "a calculated one from the Alexandria database"}, "ground_state": {"method": "r²SCAN", "program": "our DFT code", "energy_above_hull_meV_per_atom": 25, "magnetic_order": "none"}, "run_times": {"this_property": ["Our DFT code, r²SCAN single point with Bader charges (18 atoms, 140 k-points): 34 s on 16 vCPUs (AMD EPYC)."]}}